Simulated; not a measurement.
{"formula": "SnTe2Se6", "space_group": "C2/m", "property": "effective masses", "method": {"name": "r²SCAN+rVV10 without spin–orbit coupling or phonons, as the bare bands' conductivity masses, averaged over each edge's carriers at 300 K", "program": "The DFT code and BoltzTraP2 26.3.1"}, "notes": ["A carrier's mass is the harmonic mean over directions.", "The distance to the next band is the least at one k-point, among the states within 0.1 eV of the edge.", "Coordinates of k are in the reciprocal axes of the conventional cell."], "caution": "Some of these results are doubtful; see the notes after them.", "structure": {"cell": {"a": 16.757, "b": 3.902, "c": 7.707, "beta": 102.26}, "sites": [["Sn", "2a", 0, 0, 0], ["Te", "4i", 0.3341, 0, 0.6674], ["Se", "4i", 0.1657, 0, 0.0696], ["Se", "4i", 0.1604, 0, 0.5912], ["Se", "4i", 0.504, 0, 0.7532]], "relaxed_in": "r²SCAN+rVV10", "starting_structure": "a calculated one from the Alexandria database"}, "values": {"electron_mass_mₑ": 0.25, "electron_masses_by_direction_mₑ": {"along b": 0.19, "at 22° from [101]": 0.24, "at 19° from [10−1]": 0.42}, "electron_mass_within_layers_mₑ": 0.21, "electron_density_of_states_mass_mₑ": 0.26, "effective_density_of_conduction_states_at_300_K_per_cm3": 3.3e+18, "conduction_bottom_at": "Γ", "distance_to_the_next_conduction_band_eV": 0.83, "hole_mass_mₑ": 0.69, "hole_masses_by_direction_mₑ": {"at 6° from [101]": 0.4, "along b": 0.75, "at 20° from c": 1.9}, "hole_mass_within_layers_mₑ": 0.54, "hole_density_of_states_mass_mₑ": 3.2, "effective_density_of_valence_states_at_300_K_per_cm3": 1.5e+20, "valence_top_at": "zone-boundary point k = (1, 0, 0)", "distance_to_the_next_valence_band_eV": 0.04}, "ground_state": {"method": "r²SCAN+rVV10", "program": "dft", "energy_above_hull_meV_per_atom": 14, "magnetic_order": "none"}, "notes_on_the_results": {"notes": ["The gap of these bands, 0.35 eV, is well under HSE06's with spin–orbit coupling, 0.59, so a light band's mass is probably too light.", "The remaining notes are on the crystal's structure and ground state.", "In r²SCAN+rVV10, a gap as narrow as this crystal's is often half the real one, or less."], "on_the_method": {"known_error": "These bands' gap is far from HSE06's, which our tests don't cover, and a light band's mass can then be off by a factor of two or more."}}, "run_times": {"this_property": ["r²SCAN+rVV10 single point with band energies, 5 runs (9 atoms, 96 k-points): from 8 s (bands at 69 k-points) to 19 s (bands at 320 k-points) on 16 vCPUs (AMD EPYC), summing to 77 s.", "r²SCAN+rVV10 single point with band energies (9 atoms, 96 k-points, bands at 1 k-point): 12 s on 4 vCPUs (AMD EPYC).", "BoltzTraP2, band interpolation and Boltzmann transport (9 atoms, 3 bands, 584 irreducible k-points): 8 s on 4 vCPUs (AMD EPYC).", "Together these used 22 vCPU-minutes."]}}